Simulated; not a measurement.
{"formula": "VWO4", "space_group": "Pna2_1", "property": "orbital make-up of the electronic states", "method": {"name": "r²SCAN+U (U = 1 eV on V and 3 eV on W), with Löwdin's projections of the states", "program": "our DFT code", "known_error": "In our tests on eleven compounds of Cr to Ni, VASP's U, which acts on other orbitals than our DFT code's, gave the d states 1 to 9 points more of the valence edge, in one made the lowest empty state another band's, and moved the d states' centre up by up to 0.4 eV and the anion's p down by up to 0.6 in the five where those were compared, while another choice of orbitals often changes a share by 10 to 60% of itself."}, "notes": ["Our DFT code projects the states on free atoms' orbitals, made orthogonal by Löwdin's method, and our own script averages over energy, so counts and shares are approximate.", "A shell's centre is the mean energy of the middle 80% of its filled states, over all its element's atoms, and its marks are the means around their 10% and 90% points. Its count includes its share of the bonds, so a formally empty shell has one too.", "What a shell has below the lowest energy that is counted, as in the 2s bands of N, O and F, is left out, so its count can be short.", "Energies are from the valence-band top, and states are counted down to −12 eV. A shell may have gaps between its marks, so its centre is a mean and needn't be a level. Weight in a distant band can pull a mark far out, and the centre too.", "The U lowers the filled states of the shell that it acts on and raises the empty ones, so these figures depend on its size.", "The shares of the highest filled and the lowest empty state are means over any states that are degenerate with them. Those within 0.3 eV can differ, since a flatter band nearby can outweigh that state.", "The rest of the states lies in shells that aren't named, such as most elements' outer s, or in no orbital, as between the atoms. Most metals' empty p shells aren't projected on, so their neighbours' counts and shares take in part of that weight.", "These states are calculated without spin–orbit coupling, which would split W 5d.", "The remaining notes are on the crystal's structure and ground state.", "The gap in r²SCAN+U may be too narrow, but a U on Mo or W can also open a gap in a crystal that is really a metal.", "The magnetic orders were compared without spin–orbit coupling, which is strong on W, and can change which is lowest.", "r²SCAN+U can choose the wrong magnetic order, or give one to a crystal that really has none."], "caution": "The crystal's structure or ground state is in some doubt; see the notes after the results.", "structure": {"cell": {"a": 4.9, "b": 11.558, "c": 4.509}, "sites": [["V", "4a", 0.2492, 0.1865, 0], ["W", "4a", 0.2469, 0.9278, 0.0039], ["O", "4a", 0.072, 0.0585, 0.7689], ["O", "4a", 0.077, 0.3131, 0.759], ["O", "4a", 0.0796, 0.5571, 0.7312], ["O", "4a", 0.0883, 0.8173, 0.7508]], "relaxed_in": "r²SCAN+U (U = 1 eV on V and 3 eV on W)", "starting_structure": "a calculated one from the Materials Project"}, "values": {"filled_shells": {"V 3d": {"electrons_per_atom": 3.1, "centre_eV": -3.03, "lower_mark_eV": -7.0, "upper_mark_eV": -0.6}, "W 5d": {"electrons_per_atom": 3.2, "centre_eV": -5.61, "lower_mark_eV": -8.1, "upper_mark_eV": -0.9}, "O 2p": {"electrons_per_atom": 4.9, "centre_eV": -5.24, "lower_mark_eV": -7.7, "upper_mark_eV": -3.2}}, "shares_within_0.3_eV_of_the_valence_band_top_percent": {"W 5d": 36, "O 2p": 33, "V 3d": 28, "the rest": 2}, "shares_within_0.3_eV_of_the_conduction_band_bottom_percent": {"V 3d": 56, "W 5d": 26, "O 2p": 16, "the rest": 2}, "shares_of_the_highest_filled_state_percent": {"O 2p": 44, "W 5d": 40, "V 3d": 14, "the rest": 2}, "shares_of_the_lowest_empty_state_percent": {"V 3d": 58, "W 5d": 28, "O 2p": 13, "the rest": 1}, "other_spins_edge_below_the_valence_band_top_eV": 2.78, "other_spins_edge_above_the_conduction_band_bottom_eV": 0.74, "top_and_bottom_have_opposite_spins": false}, "ground_state": {"method": "r²SCAN+U", "program": "our DFT code", "energy_above_hull_meV_per_atom": 48, "magnetic_order": "ferromagnetic"}, "notes_on_the_results": {"notes": ["The remaining notes are on the crystal's structure and ground state.", "The crystal's structure is within 0.1 Å of space group Pbcn.", "The crystal's relaxation began in space group P1 with 24 atoms in the primitive cell, and ended within 0.03 Å of the higher symmetry of space group Pna2_1.", "The crystal lies 48 meV per atom above another structure of this formula, one built by analogy with a form of CrWO₄, in space group Cmmm.", "The electrons with a U may settle in several states, and this is the lowest that a search found in this cell."]}, "run_times": {"this_property": ["Our DFT code, r²SCAN+U single point with density of states (24 atoms, 126 k-points, 720-point k-mesh for the density of states, spin-polarised): 3.8 min on 16 vCPUs (AMD EPYC)."]}}